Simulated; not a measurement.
{"formula": "Nb3Br8", "space_group": "R-3m", "property": "the optical frequencies, with the atoms that move in each", "method": {"name": "lattice dynamics at Γ, starting from the crystal as relaxed in vdW-DF2", "program": "VASP 6.6.1", "run_in": "vdW-DF2", "as_run": ["VASP calculated the vibrations at Γ from displacements in vdW-DF2, for the relaxed crystal, in its magnetic order."], "in_general": "The harmonic frequencies at the zone centre of the primitive cell are calculated in the ground state's own method and magnetic order, for a metal or an insulator. They leave out the longitudinal shift, anharmonicity and the rest of the zone, so they can't show that a crystal is stable. Against 15 or more crystals' measurements, r²SCAN's and HSE06's highest frequency was typically 2 or 3% off, more if soft. Our DFT code gives the force constants, or VASP the forces on displaced atoms, from which our own scripts take them. The scripts impose the crystal's symmetry and the acoustic sum rule, and find the modes."}, "notes": ["VASP calculated the vibrations at Γ from displacements in vdW-DF2, for the relaxed crystal, in its magnetic order."], "caution": "Some of these results are doubtful; see the notes after them.", "values": {"lowest_optical_vibration_at_Γ_in_cm⁻¹": 16, "highest_vibration_at_Γ_without_the_longitudinal_shift_in_cm⁻¹": 274}, "structure": {"cell": {"a": 7.341, "c": 40.531}, "sites": [["Nb", "18h", 0.1334, 0.8666, 0.4155], ["Br", "6c", 0, 0, 0.2147], ["Br", "6c", 0, 0, 0.3647], ["Br", "18h", 0.1642, 0.8358, 0.9543], ["Br", "18h", 0.1662, 0.8338, 0.54]], "relaxed_in": "vdW-DF2", "starting_structure": "a measured one from the Crystallography Open Database"}, "notes_on_the_results": {"notes": ["Optical vibrations at Γ in cm⁻¹, each with the element that has the largest share of its kinetic energy: 16 (×2, 68% Br), 42 (68% Br), 64 (×2, 99% Br), 64 (×2, 98% Br), 78 (×2, 91% Br), 81 (73% Br), 84 (×2, 89% Br), 84 (72% Br), 101 (×2, 90% Br), 103 (×2, 92% Br), 108 (99% Br), 109 (98% Br), 115 (×2, 87% Br), 115 (99% Br), 116 (×2, 86% Br), 116 (97% Br), 116 (99% Br), 117 (99% Br), 125 (95% Br), 126 (90% Br), 130 (×2, 91% Br), 131 (×2, 87% Br), 136 (×2, 89% Br), 137 (×2, 83% Br), 153 (97% Br), 153 (97% Br), 155 (×2, 86% Br), 155 (×2, 89% Br), 168 (×2, 51% Nb), 168 (×2, 52% Nb), 171 (84% Br), 177 (86% Br), 183 (72% Nb), 184 (71% Nb), 214 (×2, 77% Nb), 215 (×2, 77% Nb), 241 (80% Nb), 241 (82% Nb), 244 (×2, 67% Nb), 246 (×2, 67% Nb), 266 (59% Nb), 274 (59% Nb). In a polar crystal these are the transverse frequencies.", "The lowest frequency is too near zero to tell whether the crystal would distort, since for such a vibration a real one under 20 cm⁻¹ can't be told from an imaginary one.", "Each element's frequency in cm⁻¹, if one of its atoms moved in every primitive cell, all in step, with the other atoms held, as a root mean square over sites and directions: Nb 190 and Br 131. The root mean square of all the frequencies at Γ, with the three acoustic ones as zero, is 150 cm⁻¹."], "on_the_method": {"caveats": ["The lowest frequency is too near zero to tell whether the crystal would distort, since for such a vibration a real one under 20 cm⁻¹ can't be told from an imaginary one."]}}, "run_times": {"this_calculation": ["VASP, vdW-DF2 forces in one displaced cell for Γ phonons, 16 runs (22 atoms, 64 k-points, spin-polarised): 14 to 37 min each on 16 vCPUs (AMD EPYC), summing to 6.8 h."]}}